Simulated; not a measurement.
{"step": "CH3C(CH2)N* → CH2C(CH2)N* + H*", "face": "TaSi₂(10-12)", "about": "Part of a network of reactions for the thermal atomic layer deposition of TaSi2 on itself. The slab was cut from the crystal at rev-vdW-DF2's lattice (a = 4.800, c = 6.586 Å), and is 7.6 Å thick, with its lowest 52% of atoms held and Si outermost. In rev-vdW-DF2 it had the lowest surface energy of 24 endings of 6 low-index faces that aren't polar, each in its smallest cell, at chemical potentials midway between those of the film's equilibria with its two neighbouring solids. In rev-vdW-DF2's tests of this slab with Cl, CO and an adatom, a finer k-mesh than the energies' moved an energy of adsorption by up to 0.009 eV (0.6%), a wider cell (where the site was the same) by 0.01 eV (0.7%), and more held layers by 0.06 eV (3.8%), where the percentages are of those energies' mean size.", "method": "Plane-wave PAW DFT in our DFT code. rev-vdW-DF2 made the structures and vibrations, from starts that learned potentials proposed, and r²SCAN+rVV10, optB88-vdW and RPBE are single points on those structures. optB88-vdW is close kin to rev-vdW-DF2, so their agreement shows little, and RPBE has no dispersion, so it binds large fragments too weakly. A star marks what is adsorbed. Each fragment is alone in its cell on a clean face, where a film that grows is crowded and rough. Energies are electronic, with no zero-point energy unless they say so. The slab is Ta27Si60, with its lowest 45 atoms held, in a cell of 1.53 nm² by 25 Å, with a dipole correction. Its k-mesh is 2×2 shifted for structures and 3×3 shifted for energies, which are extrapolated from a Gaussian smearing of 0.2 eV. Each energy had a search for lower electronic states. rev-vdW-DF2's also tested for a magnet, and the other methods have spin only where it found one. Wavenumbers are with the slab held still, so by the reduced mass the stretch of a bond to one of its atoms is too low, by up to about half where that atom is much the lighter. Reactants and products are each at their lowest found, and apart, from runs that aren't among those timed here. Atoms count as bonded within 1.22 times the sum of their covalent radii plus 0.1 Å, and hollows of different stacking aren't told apart.", "search": "The learned potential PET-MAD began 18 scans and 40 guesses with the bonds half made, and refined the lowest, which it also tried at 24 other places. Another learned potential climbed from 32 copies of the lowest tops. DFT tried 3 of the lowest paths, and a lower one may exist. Moves between sites and conformers are taken to be faster than the step. One calculator jumped between all these structures, which is the likely cause of any warning on its trajectory's energy.", "known_errors": ["Against 15 barriers of small molecules on Ru, Rh, Ir and NiAl, derived from measurements (three are those of functionals that match molecular beams, one of them RPBE), the mean absolute error was 0.41 eV (46% of the mean size) in rev-vdW-DF2, 0.50 (55%) in r²SCAN+rVV10, 0.35 (39%) in optB88-vdW and 0.16 (18%) in RPBE. On average rev-vdW-DF2 put the 7 from the gas 0.56 eV (77%) too low, the 5 splittings on the surface 0.29 eV (31%) too low and the 3 recombinations 0.28 eV (22%) too high. In rev-vdW-DF2, 29 differences between them of over 0.2 eV (0.87 on average) were 58% off, and 86% had the right sign. So rev-vdW-DF2 missed our pass mark (0.2 eV and 25%, with differences under 50% off and 85% right in sign). RPBE met it. Trends between faces are barely tested. No measured case had a halogen, a precursor or a large ligand, or was on Mo or a silicide.", "A random 162 steps were searched again on PET-MAD alone, about three times as hard and from another seed. In rev-vdW-DF2 its top was over 0.1 eV lower (about 14% of a typical barrier) in 24, and that much higher in 11. Only 10 of the lower ones were converged saddles that lead to the products, and those were at most 0.5 eV lower.", "As a test of the program alone, VASP made r²SCAN+rVV10 single points on the same structures for 1099 steps of smaller fragments without spin. Its barriers differed from our DFT code's by a mean 0.004 eV (0.6% of their mean size), and by at most 0.03."], "outcome": "The top is a saddle that was converged on DFT's forces, with a negative curvature along its mode. DFT relaxations from its two sides gave the structures before and after it. Those could stop at 0.05 eV/Å, so either may be a shelf and no true minimum.", "top_above_the_reactants_eV": {"rev-vdW-DF2": 1.29, "r²SCAN+rVV10": 1.43, "optB88-vdW": 1.31, "RPBE": 1.42, "range": "0.14 eV, 10% of their mean size (0.14 eV without RPBE)"}, "reaction_energy_eV": {"rev-vdW-DF2": 0.41, "r²SCAN+rVV10": 0.35, "optB88-vdW": 0.38, "RPBE": 0.3, "range": "0.11 eV, 31% of their mean size (0.06 eV without RPBE)", "signs": "agree"}, "rates": {"about": "By transition-state theory, at kT/h over the highest in free energy of the top and the two sides, with no tunnelling, diffusion or count of equivalent paths. Where two fragments meet, a constant is per site, and is to be multiplied by both coverages. The adsorbate's atoms vibrate harmonically on a rigid slab, with imaginary modes and those under 50 cm⁻¹ raised to that, which understates the entropy of what is loosely bound.", "°C": [200, 300, 400], "forward": {"rev-vdW-DF2_zero_point_change_to_the_top_eV": -0.14, "rev-vdW-DF2_prefactor_over_the_top_at_300_°C_per_s": "2.9e+12", "log10_rate_constant_per_s": {"rev-vdW-DF2": [0.2, 2.4, 3.9], "r²SCAN+rVV10": [-1.3, 1.1, 2.8], "optB88-vdW": [0.0, 2.2, 3.7], "RPBE": [-1.2, 1.2, 2.9], "range": [1.5, 1.3, 1.1], "range_without_RPBE": [1.5, 1.3, 1.1]}}, "backward": {"rev-vdW-DF2_zero_point_change_to_the_top_eV": -0.05, "rev-vdW-DF2_prefactor_over_the_top_at_300_°C_per_s": "2.6e+12", "log10_rate_constant_per_s": {"rev-vdW-DF2": [3.6, 5.2, 6.3], "r²SCAN+rVV10": [1.4, 3.3, 4.7], "optB88-vdW": [3.0, 4.7, 5.9], "RPBE": [0.9, 2.9, 4.4], "range": [2.7, 2.3, 1.9], "range_without_RPBE": [2.2, 1.9, 1.6]}}}, "in_rev-vdW-DF2": {"apart": {"CH3C(CH2)N*": "C to 1 Si and 1 Ta; C to 1 Ta; N to 1 Si and 2 Ta", "CH2C(CH2)N*": "C to 1 Si; N to 2 Si and 1 Ta", "H*": "H to 1 Si and 1 Ta"}, "along_the_path": {"before": {"eV_against_the_top_on_the_structures_mesh": -1.19, "parting_C5–H8_Å": 1.1, "bonded": "C to 1 Si; C to 1 Ta; N to 1 Si and 2 Ta"}, "top": {"eV_against_the_top_on_the_structures_mesh": 0.0, "parting_C5–H8_Å": 1.57, "bonded": "C to 1 Si; C to 1 Ta (×2); H to 2 Ta; N to 1 Si and 2 Ta"}, "after": {"eV_against_the_top_on_the_structures_mesh": -0.4, "parting_C5–H8_Å": 3.08, "bonded": "C to 1 Si; C to 1 Ta; H to 2 Ta; N to 1 Si and 2 Ta"}}, "at_the_top": {"bonds_to_the_slab_Å": {"C1–Si(s)": [1.97], "C4–Ta(s)": [2.3], "C5–Ta(s)": [2.66], "H8–Ta(s)": [2.0, 2.08], "N9–Si(s)": [1.86], "N9–Ta(s)": [2.13, 2.27]}, "own_bonds_Å": {"C1–H2": 1.1, "C1–H3": 1.1, "C1–C4": 1.52, "C4–C5": 1.41, "C5–H6": 1.1, "C5–H7": 1.09, "C4–N9": 1.42}, "bader_charge_e": -2.07, "bader_charges_e": {"C1": -0.57, "H2": 0.03, "H3": 0.03, "C4": 0.21, "C5": -0.08, "H6": 0.06, "H7": 0.06, "H8": -0.25, "N9": -1.56}, "work_function_eV": {"clean": 4.94, "with_it": 4.45}, "d_band_centre_of_the_bonded_atoms_when_clean_eV": 0.6, "largest_move_of_a_slab_atom_Å": 0.82, "wavenumbers_cm-1": "844i 179 245 270 293 348 421 481 575 589 618 672 823 930 998 1053 1087 1103 1202 1245 1322 1363 1441 2918 2969 2984 3103", "structure_Å": "C1 0.00 0.00 1.24; H2 -0.77 0.72 1.56; H3 0.70 -0.13 2.08; C4 -0.61 -1.36 0.94; C5 -0.10 -2.55 1.50; H6 -0.81 -3.37 1.68; H7 0.77 -2.52 2.16; H8 0.38 -3.44 0.30; N9 -1.67 -1.61 0.03; Si(s) 0.99 0.72 -0.30; Ta(s) 0.28 -2.00 -1.08; Ta(s) 1.63 -4.71 -0.78; Ta(s) -2.71 -0.65 -1.56; Si(s) -2.87 -3.02 -0.09"}}, "notes_on_the_results": {"doubts": ["CH3C(CH2)N* moves an atom of the slab by 0.9 Å, so it doesn't simply lie on the face as that was cut.", "The top moves an atom of the slab by 0.82 Å, so it doesn't simply lie on the face as that was cut."]}, "run_times": ["a search for a fragment's poses with the learned potential PET-MAD (96 atoms): 627 s on 16 vCPUs (Intel Xeon).", "a search for a step's saddles with the learned potential PET-MAD (96 atoms): 1,172 s on 16 vCPUs (Intel Xeon).", "rev-vdW-DF2 search for a saddle and its ends in our DFT code, with the learned potential PET-MAD choosing the steps (96 atoms): 1,387 s on 16 vCPUs (Intel Xeon).", "rev-vdW-DF2 relaxation of a slab in our DFT code (87 atoms): 36 s on 16 vCPUs (AMD EPYC).", "rev-vdW-DF2 single point on a slab in our DFT code, with a search for lower electronic states, 3 runs (87 to 96 atoms): 24 to 328 s each on 16 vCPUs (AMD EPYC).", "r²SCAN+rVV10 single point on a slab in our DFT code, with a search for lower electronic states, 2 runs (87 to 96 atoms): 135 to 711 s each on 16 vCPUs (AMD EPYC, Intel Xeon).", "optB88-vdW single point on a slab in our DFT code, with a search for lower electronic states, 2 runs (87 to 96 atoms): 43 to 86 s each on 16 vCPUs (AMD EPYC).", "RPBE single point on a slab in our DFT code, with a search for lower electronic states, 2 runs (87 to 96 atoms): 48 to 108 s each on 16 vCPUs (AMD EPYC, Intel Xeon).", "searches for saddles and their ends with a learned potential, and not DFT (96 atoms): 23 s on one shared H100.", "rev-vdW-DF2 force constants of an adsorbate by finite differences in our DFT code, 2 runs (96 atoms): 576 to 627 s each on 16 vCPUs (AMD EPYC)."]}